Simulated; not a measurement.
{"formula": "Li3AuO3", "space_group": "P4_2/mnm", "property": "electric field gradients and quadrupole couplings", "method": {"name": "r²SCAN", "program": "dft", "known_error": "These runs use's own PAW data, which differ from the ground state's."}, "notes": ["The gradients are for atoms at rest. Vzz is the tensor's principal value of largest size. A coupling is the size of eQVzz/h, for the isotope's tabulated quadrupole moment Q (Stone, IAEA, INDC(NDS)-0833, 2021). A site's number counts its element's sites in the structure's order.", "Spin–orbit coupling is left out, which can move the gradients at and beside Au. In our tests it moved some heavy elements' by next to nothing, and Bi's in Bi₂Se₃ by over half.", "The remaining notes are on the crystal's structure and ground state.", "In our tests on compounds of Rh, Ir, Pd, Pt or Au with oxygen or a halogen, the gap in r²SCAN was typically 30 to 50% narrower than HSE06's, which may itself be too wide."], "structure": {"cell": {"a": 9.11, "c": 3.56}, "sites": [["Li", "4f", 0.1674, 0.1674, 0], ["Li", "8i", 0.1411, 0.5917, 0], ["Au", "4f", 0.3819, 0.3819, 0], ["O", "4g", 0.3931, 0.6069, 0], ["O", "8i", 0.1636, 0.381, 0]], "relaxed_in": "r²SCAN", "starting_structure": "a measured one from the Crystallography Open Database"}, "values": {"sites": {"Li1": {"Vzz_1e21_V_per_m2": -0.072, "asymmetry": 0.17, "isotope": "7Li", "quadrupole_coupling_size_MHz": 0.07, "highest_NQR_line_MHz": 0.035}, "Li2": {"Vzz_1e21_V_per_m2": 0.31, "asymmetry": 0.49, "isotope": "7Li", "quadrupole_coupling_size_MHz": 0.304, "highest_NQR_line_MHz": 0.158}, "Au": {"Vzz_1e21_V_per_m2": 12.2, "asymmetry": 0.55, "Vzz_axis": "along c", "isotope": "197Au", "quadrupole_coupling_size_MHz": 161, "highest_NQR_line_MHz": 84.4}, "O1": {"Vzz_1e21_V_per_m2": -11.8, "asymmetry": 0.42, "isotope": "17O", "quadrupole_coupling_size_MHz": 7.33, "highest_NQR_line_MHz": 2.13}, "O2": {"Vzz_1e21_V_per_m2": 15.9, "asymmetry": 0.04, "isotope": "17O", "quadrupole_coupling_size_MHz": 9.83, "highest_NQR_line_MHz": 2.95}}}, "ground_state": {"method": "r²SCAN", "program": "dft", "energy_above_hull_meV_per_atom": 0, "magnetic_order": "none"}, "notes_on_the_results": {"notes": ["By Löwdin's projections in the DFT code, Au's d orbitals hold 9.04 electrons, and dxy + dx²−y² − (dxz + dyz)/2 − dz² is −0.67, with z along the axis of Vzz. These counts move charge from anions to cations, so they compare only between sites with like neighbours, and to about 0.03 electron. A positive imbalance makes Vzz more positive, but uneven p orbitals, which aren't counted, often outweigh it.", "The gradient at Au is less sure than the known error says. Those of linear gold(I) were 11 to 38% too small, and those of square-planar gold(III) up to 1.9 mm/s off, most of all where the measured one is near zero."]}, "run_times": {"this_property": ["r²SCAN single point with electric field gradients (28 atoms, 126 k-points): 31 s on 4 vCPUs (Intel Xeon).", "r²SCAN single point (28 atoms, 126 k-points): 22 s on 4 vCPUs (AMD EPYC).", "Together these used 3.5 vCPU-minutes."]}}